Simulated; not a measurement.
{"material": "amorphous Al₀.₅Si₀.₅O₁.₂₇N₀.₃₂ on 4H-SiC", "family": "amorphous insulators on GaN and silicon carbide", "design": {"channel": "4H-SiC", "host": "Al", "guest": "Si", "share": 0.5, "nitrogen": 0.2}, "what": "one periodic stack of amorphous Al₀.₅Si₀.₅O₁.₂₇N₀.₃₂ and 4H-SiC(0001), with two interfaces", "formula": "Al22C120H24N16O65Si142", "method": "Quenched from the melt with the learned potential PET-MAD, and partly relaxed in r²SCAN with the channel's inner planes held. The barriers use this stack's line-up, HSE06 edges for the channel, and dielectric-dependent PBE0 edges for the vibrating glass. The channel is two mirrored halves, whose backs are capped with hydrogen and face each other across a gap.", "check_against_measurements": {"summary": "Barriers for holes were compared with 18 photoemission values from three groups, mostly of simple oxides on GaN. A change of insulator within one group's values was 0.63 eV off, against 1.03 eV for predicting no change, but among the metal oxides alone it was hardly better than predicting no change. Barriers for electrons failed the same check (1.6 eV off, no better than no change), and oxynitrides, the interface's own dipole and the other properties are unchecked.", "properties": {"barrier for holes": {"bar": "missed, with an error in a change of 0.63 eV, where 0.5 was allowed and predicting no change gives 1.03", "least_change_taken_as_resolved": "0.65 eV"}}, "failed": {"barrier for electrons": "an error in a change of 1.63 eV, against a bar of 0.50 and 1.60 for predicting no change"}}, "known_limit": "Against 12 measured cases on GaN and SiC, ten of this method's conduction edges were within about 0.8 eV, as often high as low. MgO's was about 3 eV too low, and that of an oxide of Al and Ti 1.5 eV too high. So a change in the barrier for electrons between insulators was no better than predicting none.", "caveats": ["By our own rule, a cell is partly crystallised if its cations' strongest Bragg peak is over half a perfect crystal's. Glassy ones have 0.15 to 0.4 of it, and some lie between.", "The hybrid's gaps of these glasses can miss those of real films by about 2 eV either way. Silica's is 9.9 eV against a measured 8.9 (Afanas'ev and Stesmans, 2000), and MgO's barriers on GaN are 2.3 eV for holes and 0.1 for electrons, against a measured 1.2 and 2.8 (Supardan and colleagues, 2019)."], "against_photoemission": "This very pair wasn't compared. In the check's Al₂O₃ on 4H-SiC, the insulator's conduction edge over the channel's valence edge is 0.82 eV below one group's measured value, and the barrier for holes is 0.71 eV above one group's measured value. In the check's Al₂Hf₂O₇ on 4H-SiC, the insulator's conduction edge over the channel's valence edge is 0.24 eV below one group's measured value, and the barrier for holes is 1.01 eV above one group's measured value. In the check's SiO₂ on 4H-SiC, the insulator's conduction edge over the channel's valence edge is 0.13 eV above one group's measured value, and the barrier for holes is 0.88 eV above one group's measured value. Nitrogen moves the valence edge, and this design may miss by another amount.", "quench_ps": 13.8, "partly_crystallised": false, "strongest_bragg_peak_of_the_cations": 0.21, "barriers_ev": {"electrons": 2.007, "holes": 1.753}, "r2scan_gap_at_one_k_point_ev": 2.131, "largest_force_left_ev_angstrom": 0.11, "structure_from_learned_potential": {"lattice_angstrom": [[9.228, 5.328, 0.0], [-9.228, 5.328, 0.0], [0.0, 0.0, 44.667]], "sites_fractional": [["Si", 0.9998, 0.5039, 0.6136], ["Si", 0.1625, 0.8319, 0.6125], ["Si", 0.0007, 0.0058, 0.614], ["Si", 0.1693, 0.34, 0.6151], ["Si", 0.3362, 0.6765, 0.6142], ["Si", 0.3242, 0.1576, 0.614], ["Si", 0.495, 0.4903, 0.6145], ["Si", 0.6664, 0.8347, 0.6126], ["Si", 0.5025, 0.0017, 0.613], ["Si", 0.6619, 0.3319, 0.6119], ["Si", 0.8303, 0.666, 0.6126], ["Si", 0.8317, 0.1692, 0.6123], ["C", 0.1657, 0.6674, 0.5991], ["C", 0.3312, 0.9957, 0.6], ["C", 0.166, 0.1705, 0.5997], ["C", 0.336, 0.5056, 0.601], ["C", 0.5025, 0.8371, 0.5988], ["C", 0.4936, 0.3273, 0.5987], ["C", 0.6624, 0.6629, 0.6008], ["C", 0.833, 0.0021, 0.5995], ["C", 0.6657, 0.1679, 0.598], ["C", 0.8313, 0.4999, 0.5994], ["C", 0.9969, 0.835, 0.5995], ["C", 0.0005, 0.3365, 0.6006], ["Si", 0.1666, 0.6666, 0.557], ["Si", 0.333, 0.9992, 0.5572], ["Si", 0.1668, 0.1678, 0.5575], ["Si", 0.334, 0.5009, 0.5579], ["Si", 0.5004, 0.8341, 0.5569], ["Si", 0.4983, 0.332, 0.5569], ["Si", 0.6655, 0.6654, 0.5574], ["Si", 0.8334, 0.0006, 0.5571], ["Si", 0.6662, 0.1667, 0.5565], ["Si", 0.8331, 0.4999, 0.5569], ["Si", 0.9995, 0.8337, 0.5571], ["Si", 0.0004, 0.3341, 0.5575], ["C", 0.1667, 0.5, 0.5432], ["C", 0.3333, 0.8333, 0.5432], ["C", 0.1667, 1.0, 0.5432], ["C", 0.3333, 0.3333, 0.5432], ["C", 0.5, 0.6667, 0.5432], ["C", 0.5, 0.1667, 0.5432], ["C", 0.6667, 0.5, 0.5432], ["C", 0.8333, 0.8333, 0.5432], ["C", 0.6667, 1.0, 0.5432], ["C", 0.8333, 0.3333, 0.5432], ["C", 0.0, 0.6667, 0.5432], ["C", 0.0, 0.1667, 0.5432], ["Si", 0.1667, 0.5, 0.5008], ["Si", 0.3333, 0.8333, 0.5008], ["Si", 0.1667, 1.0, 0.5008], ["Si", 0.3333, 0.3333, 0.5008], ["Si", 0.5, 0.6667, 0.5008], ["Si", 0.5, 0.1667, 0.5008], ["Si", 0.6667, 0.5, 0.5008], ["Si", 0.8333, 0.8333, 0.5008], ["Si", 0.6667, 1.0, 0.5008], ["Si", 0.8333, 0.3333, 0.5008], ["Si", 0.0, 0.6667, 0.5008], ["Si", 0.0, 0.1667, 0.5008], ["C", 0.1667, 0.6667, 0.4867], ["C", 0.3333, 0.0, 0.4867], ["C", 0.1667, 0.1667, 0.4867], ["C", 0.3333, 0.5, 0.4867], ["C", 0.5, 0.8333, 0.4867], ["C", 0.5, 0.3333, 0.4867], ["C", 0.6667, 0.6667, 0.4867], ["C", 0.8333, 0.0, 0.4867], ["C", 0.6667, 0.1667, 0.4867], ["C", 0.8333, 0.5, 0.4867], ["C", 0.0, 0.8333, 0.4867], ["C", 0.0, 0.3333, 0.4867], ["Si", 0.1667, 0.6667, 0.4444], ["Si", 0.3333, 0.0, 0.4444], ["Si", 0.1667, 0.1667, 0.4444], ["Si", 0.3333, 0.5, 0.4444], ["Si", 0.5, 0.8333, 0.4444], ["Si", 0.5, 0.3333, 0.4444], ["Si", 0.6667, 0.6667, 0.4444], ["Si", 0.8333, 0.0, 0.4444], ["Si", 0.6667, 0.1667, 0.4444], ["Si", 0.8333, 0.5, 0.4444], ["Si", 0.0, 0.8333, 0.4444], ["Si", 0.0, 0.3333, 0.4444], ["C", 1.0, 0.5, 0.4304], ["C", 0.1667, 0.8333, 0.4304], ["C", 0.0, 0.0, 0.4304], ["C", 0.1667, 0.3333, 0.4304], ["C", 0.3333, 0.6667, 0.4304], ["C", 0.3333, 0.1667, 0.4304], ["C", 0.5, 0.5, 0.4304], ["C", 0.6667, 0.8333, 0.4304], ["C", 0.5, 1.0, 0.4304], ["C", 0.6667, 0.3333, 0.4304], ["C", 0.8333, 0.6667, 0.4304], ["C", 0.8333, 0.1667, 0.4304], ["Si", 1.0, 0.5, 0.388], ["Si", 0.1667, 0.8333, 0.388], ["Si", 0.0, 0.0, 0.388], ["Si", 0.1667, 0.3333, 0.388], ["Si", 0.3333, 0.6667, 0.388], ["Si", 0.3333, 0.1667, 0.388], ["Si", 0.5, 0.5, 0.388], ["Si", 0.6667, 0.8333, 0.388], ["Si", 0.5, 1.0, 0.388], ["Si", 0.6667, 0.3333, 0.388], ["Si", 0.8333, 0.6667, 0.388], ["Si", 0.8333, 0.1667, 0.388], ["C", 0.1667, 0.6667, 0.3739], ["C", 0.3333, 0.0, 0.3739], ["C", 0.1667, 0.1667, 0.3739], ["C", 0.3333, 0.5, 0.3739], ["C", 0.5, 0.8333, 0.3739], ["C", 0.5, 0.3333, 0.3739], ["C", 0.6667, 0.6667, 0.3739], ["C", 0.8333, 0.0, 0.3739], ["C", 0.6667, 0.1667, 0.3739], ["C", 0.8333, 0.5, 0.3739], ["C", 0.0, 0.8333, 0.3739], ["C", 0.0, 0.3333, 0.3739], ["H", 0.1667, 0.6667, 0.35], ["H", 0.3333, 0.0, 0.35], ["H", 0.1667, 0.1667, 0.35], ["H", 0.3333, 0.5, 0.35], ["H", 0.5, 0.8333, 0.35], ["H", 0.5, 0.3333, 0.35], ["H", 0.6667, 0.6667, 0.35], ["H", 0.8333, 0.0, 0.35], ["H", 0.6667, 0.1667, 0.35], ["H", 0.8333, 0.5, 0.35], ["H", 0.0, 0.8333, 0.35], ["H", 0.0, 0.3333, 0.35], ["Si", 0.0007, 0.5026, 0.9983], ["Si", 0.1649, 0.8393, 0.9996], ["Si", 0.9956, 0.9999, 0.9985], ["Si", 0.17, 0.3345, 0.9975], ["Si", 0.3384, 0.6746, 0.9992], ["Si", 0.3342, 0.1702, 0.9985], ["Si", 0.5002, 0.5038, 0.0003], ["Si", 0.6666, 0.8326, 0.0018], ["Si", 0.4952, 0.9962, 0.002], ["Si", 0.6756, 0.3317, 0.0004], ["Si", 0.8329, 0.6672, 0.0], ["Si", 0.8277, 0.1575, 0.0001], ["C", 0.1673, 0.6695, 0.0121], ["C", 0.3321, 0.0026, 0.0141], ["C", 0.1656, 0.1667, 0.013], ["C", 0.3327, 0.5031, 0.0135], ["C", 0.5013, 0.8342, 0.0154], ["C", 0.5054, 0.336, 0.0124], ["C", 0.6668, 0.6664, 0.0145], ["C", 0.8321, 0.9979, 0.0152], ["C", 0.6646, 0.1628, 0.0148], ["C", 0.8359, 0.5015, 0.0139], ["C", 0.9976, 0.8343, 0.0138], ["C", 0.9984, 0.3319, 0.0112], ["Si", 0.1666, 0.6669, 0.0556], ["Si", 0.3326, 0.0007, 0.0564], ["Si", 0.1663, 0.1665, 0.0556], ["Si", 0.3329, 0.5005, 0.056], ["Si", 0.5002, 0.8332, 0.0571], ["Si", 0.501, 0.3337, 0.0558], ["Si", 0.6667, 0.6665, 0.0567], ["Si", 0.8334, 0.9999, 0.0568], ["Si", 0.6663, 0.1659, 0.0569], ["Si", 0.8338, 0.5003, 0.0564], ["Si", 0.9996, 0.8339, 0.0561], ["Si", 0.0, 0.333, 0.0553], ["C", 0.1667, 0.5, 0.0703], ["C", 0.3333, 0.8333, 0.0703], ["C", 0.1667, 1.0, 0.0703], ["C", 0.3333, 0.3333, 0.0703], ["C", 0.5, 0.6667, 0.0703], ["C", 0.5, 0.1667, 0.0703], ["C", 0.6667, 0.5, 0.0703], ["C", 0.8333, 0.8333, 0.0703], ["C", 0.6667, 1.0, 0.0703], ["C", 0.8333, 0.3333, 0.0703], ["C", 0.0, 0.6667, 0.0703], ["C", 0.0, 0.1667, 0.0703], ["Si", 0.1667, 0.5, 0.1127], ["Si", 0.3333, 0.8333, 0.1127], ["Si", 0.1667, 1.0, 0.1127], ["Si", 0.3333, 0.3333, 0.1127], ["Si", 0.5, 0.6667, 0.1127], ["Si", 0.5, 0.1667, 0.1127], ["Si", 0.6667, 0.5, 0.1127], ["Si", 0.8333, 0.8333, 0.1127], ["Si", 0.6667, 1.0, 0.1127], ["Si", 0.8333, 0.3333, 0.1127], ["Si", 0.0, 0.6667, 0.1127], ["Si", 0.0, 0.1667, 0.1127], ["C", 0.1667, 0.6667, 0.1269], ["C", 0.3333, 0.0, 0.1269], ["C", 0.1667, 0.1667, 0.1269], ["C", 0.3333, 0.5, 0.1269], ["C", 0.5, 0.8333, 0.1269], ["C", 0.5, 0.3333, 0.1269], ["C", 0.6667, 0.6667, 0.1269], ["C", 0.8333, 0.0, 0.1269], ["C", 0.6667, 0.1667, 0.1269], ["C", 0.8333, 0.5, 0.1269], ["C", 0.0, 0.8333, 0.1269], ["C", 0.0, 0.3333, 0.1269], ["Si", 0.1667, 0.6667, 0.1691], ["Si", 0.3333, 0.0, 0.1691], ["Si", 0.1667, 0.1667, 0.1691], ["Si", 0.3333, 0.5, 0.1691], ["Si", 0.5, 0.8333, 0.1691], ["Si", 0.5, 0.3333, 0.1691], ["Si", 0.6667, 0.6667, 0.1691], ["Si", 0.8333, 0.0, 0.1691], ["Si", 0.6667, 0.1667, 0.1691], ["Si", 0.8333, 0.5, 0.1691], ["Si", 0.0, 0.8333, 0.1691], ["Si", 0.0, 0.3333, 0.1691], ["C", 1.0, 0.5, 0.1831], ["C", 0.1667, 0.8333, 0.1831], ["C", 0.0, 0.0, 0.1831], ["C", 0.1667, 0.3333, 0.1831], ["C", 0.3333, 0.6667, 0.1831], ["C", 0.3333, 0.1667, 0.1831], ["C", 0.5, 0.5, 0.1831], ["C", 0.6667, 0.8333, 0.1831], ["C", 0.5, 1.0, 0.1831], ["C", 0.6667, 0.3333, 0.1831], ["C", 0.8333, 0.6667, 0.1831], ["C", 0.8333, 0.1667, 0.1831], ["Si", 1.0, 0.5, 0.2255], ["Si", 0.1667, 0.8333, 0.2255], ["Si", 0.0, 0.0, 0.2255], ["Si", 0.1667, 0.3333, 0.2255], ["Si", 0.3333, 0.6667, 0.2255], ["Si", 0.3333, 0.1667, 0.2255], ["Si", 0.5, 0.5, 0.2255], ["Si", 0.6667, 0.8333, 0.2255], ["Si", 0.5, 1.0, 0.2255], ["Si", 0.6667, 0.3333, 0.2255], ["Si", 0.8333, 0.6667, 0.2255], ["Si", 0.8333, 0.1667, 0.2255], ["C", 0.1667, 0.6667, 0.2396], ["C", 0.3333, 0.0, 0.2396], ["C", 0.1667, 0.1667, 0.2396], ["C", 0.3333, 0.5, 0.2396], ["C", 0.5, 0.8333, 0.2396], ["C", 0.5, 0.3333, 0.2396], ["C", 0.6667, 0.6667, 0.2396], ["C", 0.8333, 0.0, 0.2396], ["C", 0.6667, 0.1667, 0.2396], ["C", 0.8333, 0.5, 0.2396], ["C", 0.0, 0.8333, 0.2396], ["C", 0.0, 0.3333, 0.2396], ["H", 0.1667, 0.6667, 0.2636], ["H", 0.3333, 0.0, 0.2636], ["H", 0.1667, 0.1667, 0.2636], ["H", 0.3333, 0.5, 0.2636], ["H", 0.5, 0.8333, 0.2636], ["H", 0.5, 0.3333, 0.2636], ["H", 0.6667, 0.6667, 0.2636], ["H", 0.8333, 0.0, 0.2636], ["H", 0.6667, 0.1667, 0.2636], ["H", 0.8333, 0.5, 0.2636], ["H", 0.0, 0.8333, 0.2636], ["H", 0.0, 0.3333, 0.2636], ["Si", 0.9991, 0.6759, 0.6639], ["N", 0.3313, 0.3773, 0.7116], ["O", 0.5627, 0.1965, 0.9194], ["O", 0.445, 0.5309, 0.8678], ["Si", 0.6701, 0.1721, 0.6629], ["O", 0.6135, 0.2486, 0.7538], ["O", 0.1692, 0.825, 0.864], ["O", 0.7948, 0.1181, 0.9637], ["O", 0.8774, 0.8095, 0.8618], ["O", 0.4505, 0.688, 0.9151], ["Si", 0.8396, 0.6593, 0.9268], ["Al", 0.2854, 0.033, 0.6887], ["N", 0.1302, 0.0794, 0.8558], ["N", 0.6106, 0.9683, 0.9193], ["Si", 0.8566, 0.4094, 0.9385], ["O", 0.5678, 0.6973, 0.7468], ["Al", 0.4534, 0.5737, 0.7183], ["O", 0.1778, 0.3622, 0.6507], ["Al", 0.6295, 0.9044, 0.7451], ["O", 0.4915, 0.9889, 0.9649], ["O", 0.1392, 0.8203, 0.65], ["O", 0.1609, 0.691, 0.7573], ["O", 0.0251, 0.2636, 0.8582], ["Al", 0.7745, 0.6154, 0.698], ["O", 0.0173, 0.2243, 0.6976], ["Al", 0.5779, 0.6682, 0.9391], ["N", 0.6419, 0.311, 0.6509], ["O", 0.0801, 0.1943, 0.749], ["O", 0.6053, 0.4836, 0.7783], ["O", 0.7196, 0.3123, 0.9644], ["Si", 0.6826, 0.8196, 0.6841], ["O", 0.6261, 0.6479, 0.6931], ["Al", 0.5834, 0.635, 0.7845], ["O", 0.9689, 0.3653, 0.7407], ["Si", 0.1019, 0.0902, 0.8937], ["Si", 0.2618, 0.31, 0.7456], ["O", 0.1921, 0.3418, 0.9615], ["O", 0.312, 0.5986, 0.7007], ["N", 0.4641, 0.9013, 0.7605], ["Al", 0.8907, 0.2117, 0.8849], ["N", 0.4295, 0.6243, 0.8053], ["N", 0.703, 0.4562, 0.721], ["O", 0.6843, 0.8955, 0.7855], ["Al", 0.8182, 0.9822, 0.9416], ["O", 0.3288, 0.6942, 0.8636], ["O", 0.3459, 0.7161, 0.6491], ["Si", 0.5999, 0.3482, 0.9066], ["O", 0.9666, 0.9941, 0.9627], ["O", 0.9418, 0.0496, 0.8142], ["N", 0.3119, 0.887, 0.7052], ["Al", 0.4301, 0.0399, 0.7888], ["O", 0.1626, 0.862, 0.9639], ["Al", 0.0075, 0.0513, 0.6874], ["O", 0.366, 0.7116, 0.9632], ["O", 0.1218, 0.5036, 0.7984], ["Si", 0.0738, 0.1805, 0.8351], ["O", 0.8231, 0.6581, 0.9636], ["Si", 0.6185, 0.2733, 0.7174], ["Si", 0.1632, 0.8616, 0.9277], ["Al", 0.0279, 0.5049, 0.7663], ["O", 0.289, 0.4516, 0.7641], ["O", 0.0073, 0.7278, 0.9176], ["O", 0.0025, 0.5341, 0.6506], ["O", 0.5416, 0.1716, 0.8128], ["Si", 0.2606, 0.4769, 0.7997], ["O", 0.3042, 0.2008, 0.76], ["Al", 0.1365, 0.0336, 0.7524], ["O", 0.9538, 0.9219, 0.7656], ["O", 0.491, 0.4486, 0.6512], ["N", 0.7221, 0.164, 0.8662], ["O", 0.7661, 0.7301, 0.8024], ["Al", 0.3952, 0.3606, 0.8798], ["O", 0.8628, 0.517, 0.7749], ["Al", 0.17, 0.7909, 0.7931], ["O", 0.007, 0.0181, 0.6497], ["Si", 0.9482, 0.2091, 0.7327], ["O", 0.7941, 0.0696, 0.7378], ["O", 0.9901, 0.5085, 0.9611], ["O", 0.884, 0.3003, 0.9187], ["Si", 0.7872, 0.8535, 0.8842], ["O", 0.3418, 0.1898, 0.9626], ["O", 0.4653, 0.2208, 0.6985], ["Al", 0.3787, 0.7785, 0.686], ["O", 0.5393, 0.318, 0.8709], ["Al", 0.4665, 0.8054, 0.797], ["O", 0.4826, 0.4009, 0.9165], ["O", 0.8413, 0.9009, 0.6975], ["Al", 0.6423, 0.1259, 0.943], ["N", 0.326, 0.146, 0.6524], ["O", 0.666, 0.8249, 0.9643], ["O", 0.5284, 0.0202, 0.6504], ["Al", 0.6506, 0.2698, 0.843], ["O", 0.6685, 0.8347, 0.6489], ["N", 0.63, 0.8435, 0.8689], ["Si", 0.3164, 0.8351, 0.8535], ["O", 0.6861, 0.1891, 0.6989], ["O", 0.5681, 0.8558, 0.701], ["Al", 0.8358, 0.6035, 0.8113], ["Al", 0.0534, 0.8762, 0.8489], ["O", 0.1598, 0.9983, 0.9126], ["O", 0.2289, 0.2602, 0.9033], ["Al", 0.3247, 0.3204, 0.9422], ["Si", 0.6089, 0.9976, 0.8801], ["O", 0.7686, 0.4528, 0.8329], ["O", 0.4934, 0.5153, 0.9634], ["N", 0.9104, 0.0361, 0.9007], ["N", 0.772, 0.4806, 0.9169], ["N", 0.742, 0.7374, 0.9149], ["Si", 0.4781, 0.2958, 0.6636], ["O", 0.8128, 0.176, 0.6491], ["O", 0.4526, 0.9703, 0.869], ["N", 0.3402, 0.8568, 0.815], ["O", 0.1399, 0.0326, 0.7089], ["N", 0.2458, 0.9497, 0.7669], ["Si", 0.847, 0.9094, 0.7925], ["Si", 0.2987, 0.8563, 0.7429], ["Si", 0.6971, 0.4305, 0.7596], ["O", 0.9624, 0.6821, 0.6981], ["O", 0.8432, 0.6615, 0.6504], ["O", 0.0183, 0.7594, 0.8145], ["Si", 0.4381, 0.8383, 0.936], ["Al", 0.2037, 0.4005, 0.6884], ["O", 0.2055, 0.3168, 0.8159], ["Si", 0.4652, 0.6848, 0.8768], ["O", 0.3019, 0.842, 0.92]]}, "structure_after_r2scan": {"lattice_angstrom": [[9.228, 5.328, 0.0], [-9.228, 5.328, 0.0], [0.0, 0.0, 44.667]], "sites_fractional": [["Si", 0.0004, 0.5026, 0.6136], ["Si", 0.163, 0.8307, 0.6126], ["Si", 0.0006, 0.0042, 0.6142], ["Si", 0.169, 0.3386, 0.6152], ["Si", 0.3363, 0.6749, 0.6144], ["Si", 0.3243, 0.1564, 0.6143], ["Si", 0.4951, 0.489, 0.6146], ["Si", 0.6666, 0.833, 0.6129], ["Si", 0.5027, 1.0, 0.6131], ["Si", 0.6623, 0.3311, 0.6123], ["Si", 0.8307, 0.6648, 0.6129], ["Si", 0.8321, 0.1681, 0.6125], ["C", 0.1662, 0.6664, 0.5991], ["C", 0.3316, 0.9949, 0.6001], ["C", 0.1661, 0.1692, 0.5999], ["C", 0.336, 0.5041, 0.6011], ["C", 0.503, 0.8355, 0.5989], ["C", 0.4941, 0.3264, 0.5988], ["C", 0.6628, 0.6618, 0.601], ["C", 0.8329, 0.0007, 0.5997], ["C", 0.666, 0.167, 0.5982], ["C", 0.8315, 0.4989, 0.5995], ["C", 0.9972, 0.8337, 0.5997], ["C", 0.0006, 0.3353, 0.6006], ["Si", 0.1667, 0.6665, 0.5571], ["Si", 0.333, 0.9989, 0.5573], ["Si", 0.1669, 0.1677, 0.5576], ["Si", 0.3342, 0.5009, 0.558], ["Si", 0.5005, 0.8339, 0.557], ["Si", 0.4983, 0.3317, 0.557], ["Si", 0.6655, 0.6652, 0.5576], ["Si", 0.8334, 0.0004, 0.5573], ["Si", 0.6663, 0.1665, 0.5566], ["Si", 0.833, 0.4996, 0.5571], ["Si", 0.9994, 0.8336, 0.5573], ["Si", 0.0004, 0.334, 0.5576], ["C", 0.1667, 0.5, 0.5432], ["C", 0.3333, 0.8333, 0.5432], ["C", 0.1667, 1.0, 0.5432], ["C", 0.3333, 0.3333, 0.5432], ["C", 0.5, 0.6667, 0.5432], ["C", 0.5, 0.1667, 0.5432], ["C", 0.6667, 0.5, 0.5432], ["C", 0.8333, 0.8333, 0.5432], ["C", 0.6667, 1.0, 0.5432], ["C", 0.8333, 0.3333, 0.5432], ["C", 0.0, 0.6667, 0.5432], ["C", 0.0, 0.1667, 0.5432], ["Si", 0.1667, 0.5, 0.5008], ["Si", 0.3333, 0.8333, 0.5008], ["Si", 0.1667, 1.0, 0.5008], ["Si", 0.3333, 0.3333, 0.5008], ["Si", 0.5, 0.6667, 0.5008], ["Si", 0.5, 0.1667, 0.5008], ["Si", 0.6667, 0.5, 0.5008], ["Si", 0.8333, 0.8333, 0.5008], ["Si", 0.6667, 1.0, 0.5008], ["Si", 0.8333, 0.3333, 0.5008], ["Si", 0.0, 0.6667, 0.5008], ["Si", 0.0, 0.1667, 0.5008], ["C", 0.1667, 0.6667, 0.4867], ["C", 0.3333, 0.0, 0.4867], ["C", 0.1667, 0.1667, 0.4867], ["C", 0.3333, 0.5, 0.4867], ["C", 0.5, 0.8333, 0.4867], ["C", 0.5, 0.3333, 0.4867], ["C", 0.6667, 0.6667, 0.4867], ["C", 0.8333, 0.0, 0.4867], ["C", 0.6667, 0.1667, 0.4867], ["C", 0.8333, 0.5, 0.4867], ["C", 0.0, 0.8333, 0.4867], ["C", 0.0, 0.3333, 0.4867], ["Si", 0.1667, 0.6667, 0.4444], ["Si", 0.3333, 0.0, 0.4444], ["Si", 0.1667, 0.1667, 0.4444], ["Si", 0.3333, 0.5, 0.4444], ["Si", 0.5, 0.8333, 0.4444], ["Si", 0.5, 0.3333, 0.4444], ["Si", 0.6667, 0.6667, 0.4444], ["Si", 0.8333, 0.0, 0.4444], ["Si", 0.6667, 0.1667, 0.4444], ["Si", 0.8333, 0.5, 0.4444], ["Si", 0.0, 0.8333, 0.4444], ["Si", 0.0, 0.3333, 0.4444], ["C", 1.0, 0.5, 0.4304], ["C", 0.1667, 0.8333, 0.4304], ["C", 0.0, 0.0, 0.4304], ["C", 0.1667, 0.3333, 0.4304], ["C", 0.3333, 0.6667, 0.4304], ["C", 0.3333, 0.1667, 0.4304], ["C", 0.5, 0.5, 0.4304], ["C", 0.6667, 0.8333, 0.4304], ["C", 0.5, 1.0, 0.4304], ["C", 0.6667, 0.3333, 0.4304], ["C", 0.8333, 0.6667, 0.4304], ["C", 0.8333, 0.1667, 0.4304], ["Si", 1.0, 0.5, 0.388], ["Si", 0.1667, 0.8333, 0.388], ["Si", 0.0, 0.0, 0.388], ["Si", 0.1667, 0.3333, 0.388], ["Si", 0.3333, 0.6667, 0.388], ["Si", 0.3333, 0.1667, 0.388], ["Si", 0.5, 0.5, 0.388], ["Si", 0.6667, 0.8333, 0.388], ["Si", 0.5, 1.0, 0.388], ["Si", 0.6667, 0.3333, 0.388], ["Si", 0.8333, 0.6667, 0.388], ["Si", 0.8333, 0.1667, 0.388], ["C", 0.1667, 0.6667, 0.3739], ["C", 0.3333, 0.0, 0.3739], ["C", 0.1667, 0.1667, 0.3739], ["C", 0.3333, 0.5, 0.3739], ["C", 0.5, 0.8333, 0.3739], ["C", 0.5, 0.3333, 0.3739], ["C", 0.6667, 0.6667, 0.3739], ["C", 0.8333, 0.0, 0.3739], ["C", 0.6667, 0.1667, 0.3739], ["C", 0.8333, 0.5, 0.3739], ["C", 0.0, 0.8333, 0.3739], ["C", 0.0, 0.3333, 0.3739], ["H", 0.1667, 0.6667, 0.35], ["H", 0.3333, 0.0, 0.35], ["H", 0.1667, 0.1667, 0.35], ["H", 0.3333, 0.5, 0.35], ["H", 0.5, 0.8333, 0.35], ["H", 0.5, 0.3333, 0.35], ["H", 0.6667, 0.6667, 0.35], ["H", 0.8333, 0.0, 0.35], ["H", 0.6667, 0.1667, 0.35], ["H", 0.8333, 0.5, 0.35], ["H", 0.0, 0.8333, 0.35], ["H", 0.0, 0.3333, 0.35], ["Si", 0.0009, 0.502, 0.9986], ["Si", 0.1653, 0.8388, 0.9998], ["Si", 0.996, 0.9995, 0.9988], ["Si", 0.1704, 0.3341, 0.9977], ["Si", 0.3387, 0.6744, 0.9994], ["Si", 0.3343, 0.1696, 0.9987], ["Si", 0.5003, 0.5033, 0.0004], ["Si", 0.6671, 0.8324, 0.0019], ["Si", 0.4959, 0.9962, 0.0022], ["Si", 0.6757, 0.3314, 0.0006], ["Si", 0.8331, 0.6663, 0.0002], ["Si", 0.8285, 0.1578, 0.0003], ["C", 0.1676, 0.6691, 0.0122], ["C", 0.3326, 0.0022, 0.0141], ["C", 0.1659, 0.1662, 0.0132], ["C", 0.333, 0.503, 0.0135], ["C", 0.5019, 0.8341, 0.0155], ["C", 0.5058, 0.3359, 0.0125], ["C", 0.6672, 0.666, 0.0146], ["C", 0.8325, 0.998, 0.0153], ["C", 0.6649, 0.1628, 0.0149], ["C", 0.836, 0.501, 0.014], ["C", 0.998, 0.8336, 0.0138], ["C", 0.9991, 0.3318, 0.0113], ["Si", 0.1666, 0.6668, 0.0556], ["Si", 0.3327, 0.0007, 0.0563], ["Si", 0.1661, 0.1662, 0.0555], ["Si", 0.3329, 0.5006, 0.0559], ["Si", 0.5003, 0.8332, 0.057], ["Si", 0.5013, 0.3338, 0.0557], ["Si", 0.6668, 0.6664, 0.0566], ["Si", 0.8333, 0.9997, 0.0568], ["Si", 0.6661, 0.1657, 0.0568], ["Si", 0.8338, 0.5002, 0.0563], ["Si", 0.9995, 0.8337, 0.056], ["Si", 0.0, 0.3328, 0.0552], ["C", 0.1667, 0.5, 0.0703], ["C", 0.3333, 0.8333, 0.0703], ["C", 0.1667, 1.0, 0.0703], ["C", 0.3333, 0.3333, 0.0703], ["C", 0.5, 0.6667, 0.0703], ["C", 0.5, 0.1667, 0.0703], ["C", 0.6667, 0.5, 0.0703], ["C", 0.8333, 0.8333, 0.0703], ["C", 0.6667, 1.0, 0.0703], ["C", 0.8333, 0.3333, 0.0703], ["C", 0.0, 0.6667, 0.0703], ["C", 0.0, 0.1667, 0.0703], ["Si", 0.1667, 0.5, 0.1127], ["Si", 0.3333, 0.8333, 0.1127], ["Si", 0.1667, 1.0, 0.1127], ["Si", 0.3333, 0.3333, 0.1127], ["Si", 0.5, 0.6667, 0.1127], ["Si", 0.5, 0.1667, 0.1127], ["Si", 0.6667, 0.5, 0.1127], ["Si", 0.8333, 0.8333, 0.1127], ["Si", 0.6667, 1.0, 0.1127], ["Si", 0.8333, 0.3333, 0.1127], ["Si", 0.0, 0.6667, 0.1127], ["Si", 0.0, 0.1667, 0.1127], ["C", 0.1667, 0.6667, 0.1269], ["C", 0.3333, 0.0, 0.1269], ["C", 0.1667, 0.1667, 0.1269], ["C", 0.3333, 0.5, 0.1269], ["C", 0.5, 0.8333, 0.1269], ["C", 0.5, 0.3333, 0.1269], ["C", 0.6667, 0.6667, 0.1269], ["C", 0.8333, 0.0, 0.1269], ["C", 0.6667, 0.1667, 0.1269], ["C", 0.8333, 0.5, 0.1269], ["C", 0.0, 0.8333, 0.1269], ["C", 0.0, 0.3333, 0.1269], ["Si", 0.1667, 0.6667, 0.1691], ["Si", 0.3333, 0.0, 0.1691], ["Si", 0.1667, 0.1667, 0.1691], ["Si", 0.3333, 0.5, 0.1691], ["Si", 0.5, 0.8333, 0.1691], ["Si", 0.5, 0.3333, 0.1691], ["Si", 0.6667, 0.6667, 0.1691], ["Si", 0.8333, 0.0, 0.1691], ["Si", 0.6667, 0.1667, 0.1691], ["Si", 0.8333, 0.5, 0.1691], ["Si", 0.0, 0.8333, 0.1691], ["Si", 0.0, 0.3333, 0.1691], ["C", 1.0, 0.5, 0.1831], ["C", 0.1667, 0.8333, 0.1831], ["C", 0.0, 0.0, 0.1831], ["C", 0.1667, 0.3333, 0.1831], ["C", 0.3333, 0.6667, 0.1831], ["C", 0.3333, 0.1667, 0.1831], ["C", 0.5, 0.5, 0.1831], ["C", 0.6667, 0.8333, 0.1831], ["C", 0.5, 1.0, 0.1831], ["C", 0.6667, 0.3333, 0.1831], ["C", 0.8333, 0.6667, 0.1831], ["C", 0.8333, 0.1667, 0.1831], ["Si", 1.0, 0.5, 0.2255], ["Si", 0.1667, 0.8333, 0.2255], ["Si", 0.0, 0.0, 0.2255], ["Si", 0.1667, 0.3333, 0.2255], ["Si", 0.3333, 0.6667, 0.2255], ["Si", 0.3333, 0.1667, 0.2255], ["Si", 0.5, 0.5, 0.2255], ["Si", 0.6667, 0.8333, 0.2255], ["Si", 0.5, 1.0, 0.2255], ["Si", 0.6667, 0.3333, 0.2255], ["Si", 0.8333, 0.6667, 0.2255], ["Si", 0.8333, 0.1667, 0.2255], ["C", 0.1667, 0.6667, 0.2396], ["C", 0.3333, 0.0, 0.2396], ["C", 0.1667, 0.1667, 0.2396], ["C", 0.3333, 0.5, 0.2396], ["C", 0.5, 0.8333, 0.2396], ["C", 0.5, 0.3333, 0.2396], ["C", 0.6667, 0.6667, 0.2396], ["C", 0.8333, 0.0, 0.2396], ["C", 0.6667, 0.1667, 0.2396], ["C", 0.8333, 0.5, 0.2396], ["C", 0.0, 0.8333, 0.2396], ["C", 0.0, 0.3333, 0.2396], ["H", 0.1667, 0.6667, 0.2636], ["H", 0.3333, 0.0, 0.2636], ["H", 0.1667, 0.1667, 0.2636], ["H", 0.3333, 0.5, 0.2636], ["H", 0.5, 0.8333, 0.2636], ["H", 0.5, 0.3333, 0.2636], ["H", 0.6667, 0.6667, 0.2636], ["H", 0.8333, 0.0, 0.2636], ["H", 0.6667, 0.1667, 0.2636], ["H", 0.8333, 0.5, 0.2636], ["H", 0.0, 0.8333, 0.2636], ["H", 0.0, 0.3333, 0.2636], ["Si", 0.002, 0.6734, 0.664], ["N", 0.3338, 0.3741, 0.7116], ["O", 0.5645, 0.1952, 0.9198], ["O", 0.447, 0.5287, 0.8686], ["Si", 0.6705, 0.1701, 0.6629], ["O", 0.6195, 0.2479, 0.7537], ["O", 0.1713, 0.8227, 0.8646], ["O", 0.7953, 0.1176, 0.9639], ["O", 0.8797, 0.8076, 0.8622], ["O", 0.4524, 0.6873, 0.9154], ["Si", 0.8401, 0.6575, 0.9271], ["Al", 0.2873, 0.0289, 0.6887], ["N", 0.1319, 0.0762, 0.8561], ["N", 0.6121, 0.9671, 0.9197], ["Si", 0.8586, 0.4083, 0.9387], ["O", 0.5699, 0.6929, 0.7469], ["Al", 0.4555, 0.5707, 0.7183], ["O", 0.1773, 0.3598, 0.6509], ["Al", 0.6313, 0.9004, 0.7454], ["O", 0.4936, 0.9887, 0.9651], ["O", 0.1405, 0.8187, 0.6502], ["O", 0.1625, 0.6868, 0.7574], ["O", 0.0282, 0.2612, 0.8584], ["Al", 0.7767, 0.6114, 0.6968], ["O", 0.0194, 0.219, 0.6978], ["Al", 0.5794, 0.6684, 0.9394], ["N", 0.6415, 0.3088, 0.6513], ["O", 0.0814, 0.1901, 0.7491], ["O", 0.609, 0.481, 0.7777], ["O", 0.7213, 0.3115, 0.9646], ["Si", 0.6837, 0.8158, 0.6843], ["O", 0.6275, 0.6439, 0.6931], ["Al", 0.5852, 0.6307, 0.7846], ["O", 0.971, 0.3612, 0.7406], ["Si", 0.1031, 0.0886, 0.8939], ["Si", 0.2634, 0.306, 0.7454], ["O", 0.1932, 0.3405, 0.9618], ["O", 0.3132, 0.5948, 0.7009], ["N", 0.4657, 0.8964, 0.7608], ["Al", 0.8936, 0.2118, 0.8849], ["N", 0.4312, 0.6192, 0.8057], ["N", 0.7067, 0.4537, 0.7205], ["O", 0.6853, 0.8897, 0.786], ["Al", 0.82, 0.9828, 0.942], ["O", 0.3291, 0.6904, 0.8643], ["O", 0.3462, 0.7139, 0.6493], ["Si", 0.6024, 0.3463, 0.9067], ["O", 0.9668, 0.9935, 0.9631], ["O", 0.9413, 0.0462, 0.8146], ["N", 0.3133, 0.883, 0.7055], ["Al", 0.4308, 0.0333, 0.7896], ["O", 0.1641, 0.8619, 0.9642], ["Al", 0.0092, 0.0462, 0.6875], ["O", 0.3677, 0.7117, 0.9634], ["O", 0.1228, 0.4978, 0.7984], ["Si", 0.0756, 0.1767, 0.8352], ["O", 0.8219, 0.6561, 0.9638], ["Si", 0.6214, 0.2709, 0.7173], ["Si", 0.1645, 0.8604, 0.9281], ["Al", 0.031, 0.5012, 0.7662], ["O", 0.2898, 0.4471, 0.764], ["O", 0.0083, 0.726, 0.9183], ["O", 0.0035, 0.5316, 0.6506], ["O", 0.5415, 0.1659, 0.8134], ["Si", 0.2625, 0.4724, 0.7996], ["O", 0.3054, 0.1974, 0.7602], ["Al", 0.1393, 0.0293, 0.7527], ["O", 0.9576, 0.9186, 0.7665], ["O", 0.4907, 0.4463, 0.6512], ["N", 0.724, 0.1622, 0.8665], ["O", 0.7679, 0.7256, 0.8028], ["Al", 0.3977, 0.3584, 0.8803], ["O", 0.8662, 0.5139, 0.7749], ["Al", 0.1708, 0.7869, 0.7933], ["O", 0.0079, 0.0145, 0.6499], ["Si", 0.9502, 0.2049, 0.7326], ["O", 0.7964, 0.0649, 0.7382], ["O", 0.9908, 0.5073, 0.9614], ["O", 0.8862, 0.2989, 0.919], ["Si", 0.7888, 0.8516, 0.8845], ["O", 0.3427, 0.1896, 0.9629], ["O", 0.4669, 0.2172, 0.6989], ["Al", 0.3793, 0.7742, 0.6861], ["O", 0.5408, 0.3156, 0.8711], ["Al", 0.4661, 0.7993, 0.7971], ["O", 0.4848, 0.398, 0.9168], ["O", 0.8428, 0.8959, 0.6977], ["Al", 0.6443, 0.1252, 0.9431], ["N", 0.3268, 0.1444, 0.6528], ["O", 0.6674, 0.8248, 0.9645], ["O", 0.5296, 0.018, 0.6505], ["Al", 0.6526, 0.2667, 0.8431], ["O", 0.6692, 0.8324, 0.6493], ["N", 0.6316, 0.8416, 0.8695], ["Si", 0.3176, 0.8312, 0.8539], ["O", 0.686, 0.1839, 0.699], ["O", 0.5691, 0.8507, 0.7015], ["Al", 0.8382, 0.5998, 0.8114], ["Al", 0.0553, 0.8729, 0.8495], ["O", 0.1607, 0.997, 0.913], ["O", 0.2309, 0.2584, 0.9035], ["Al", 0.3265, 0.3205, 0.9425], ["Si", 0.6108, 0.9957, 0.8803], ["O", 0.7701, 0.4496, 0.8331], ["O", 0.4936, 0.5151, 0.9635], ["N", 0.9117, 0.034, 0.901], ["N", 0.7737, 0.479, 0.9172], ["N", 0.7424, 0.7348, 0.915], ["Si", 0.4782, 0.2939, 0.6641], ["O", 0.8139, 0.1761, 0.6491], ["O", 0.4538, 0.9663, 0.8694], ["N", 0.3407, 0.8512, 0.8154], ["O", 0.1413, 0.0275, 0.7091], ["N", 0.2486, 0.9458, 0.7673], ["Si", 0.8482, 0.9051, 0.7929], ["Si", 0.3009, 0.853, 0.7431], ["Si", 0.7018, 0.4295, 0.759], ["O", 0.9648, 0.6773, 0.6982], ["O", 0.8443, 0.6588, 0.6509], ["O", 0.0203, 0.7553, 0.815], ["Si", 0.4399, 0.8386, 0.9364], ["Al", 0.2059, 0.3968, 0.6884], ["O", 0.2071, 0.312, 0.8159], ["Si", 0.4669, 0.6829, 0.8772], ["O", 0.303, 0.841, 0.9204]]}, "definitions": "The barrier for holes is the channel's valence edge less the insulator's, and that for electrons is the insulator's conduction edge less the channel's. By our own rule, the glass's valence edge passes over one filled level for every 20 anions, which in oxides usually puts it 0.2 to 0.7 eV under the highest, and with nitrogen can put it further. Its conduction edge passes over up to as many empty levels that are spread over fewer than ten atoms.", "run_times": ["r²SCAN and HSE06 on the channel's crystal (8 atoms): 8 s on 16 vCPUs (Intel Xeon).", "melt, quench and vibrations of the glass with PET-MAD, 6 runs (124 atoms): 2,225 to 3,241 s each on 4 vCPUs (AMD EPYC).", "r²SCAN relaxation of the glass in the DFT code, 6 runs (124 atoms): 115 to 308 s each on 16 vCPUs (AMD EPYC, Intel Xeon).", "levels of the glass in the DFT code, once with HSE06 and twice with dielectric-dependent PBE0, 6 runs (124 atoms): 202 to 381 s each on 16 vCPUs (AMD EPYC, Intel Xeon).", "melt and quench of the insulator on the channel with PET-MAD, 10 runs (293 atoms): 526 to 2,030 s each on 16 vCPUs (AMD EPYC, Intel Xeon).", "r²SCAN relaxation of the stack in the DFT code, 10 runs (389 atoms): 219 to 579 s each on 16 vCPUs (Intel Xeon)."]}